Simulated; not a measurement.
{"formula": "Bi2TeS2", "space_group": "R-3m", "property": "band gap under pressure", "method": {"name": "r²SCAN+rVV10, from cells of slightly less and more volume with the shape and atoms relaxed, at 0 K", "program": "dft", "known_error": "In our tests of r²SCAN on nine mostly stiff crystals without moments, the gap's dE/d ln V was on average 1.0 eV from the measured one and its dE/dP 7 meV per GPa, though a soft crystal's error per GPa can be many times that."}, "notes": ["Its molecules, chains or layers are only weakly bound to one another, so the modulus, and any slope per GPa, is rough.", "The remaining notes are on the crystal's structure and ground state.", "The ground state's two gaps alone don't show whether spin–orbit coupling has inverted the bands.", "Without spin–orbit coupling, the gap in r²SCAN+rVV10 of a compound of Pb, Bi or Po can be far wider than the real one, as it is in PbTe and Bi₂Te₃.", "With spin–orbit coupling a gap in r²SCAN+rVV10 is usually too narrow, unless the bands are inverted, so it needn't be nearer the real one than the gap without."], "caution": "Some of these results are doubtful; see the notes after them.", "values": {"gap_slope_with_pressure_meV_per_GPa": -101, "gap_slope_with_log_volume_eV": 3.05, "least_direct_gap_slope_with_log_volume_eV": 1.4, "hydrostatic_bulk_modulus_GPa": 30.3}, "structure": {"cell": {"a": 4.156, "c": 29.013}, "sites": [["Bi", "6c", 0, 0, 0.4077], ["Te", "3a", 0, 0, 0], ["S", "6c", 0, 0, 0.2127]], "relaxed_in": "r²SCAN+rVV10", "starting_structure": "a calculated one from the Open Quantum Materials Database"}, "ground_state": {"method": "r²SCAN+rVV10", "program": "dft", "energy_above_hull_meV_per_atom": 87, "band_gap_eV": 1.4, "band_gap_with_spin_orbit_eV": 0.37, "magnetic_order": "none"}, "notes_on_the_results": {"notes": ["With 2% less and more volume (steps of 0.02 in ln V), and the shape and atoms relaxed, the pressure changes by +0.67 and −0.54 GPa, which is a bulk modulus of 30.3 GPa. Each 1% of volume changes a by 0.15% and c by 0.71%.", "The r²SCAN+rVV10 gap changes by −60 meV when squeezed and by +62 meV when stretched, so dE/d ln V is 3.05 eV and dE/dP is −100.6 meV per GPa.", "The least direct gap changes by −28 meV when squeezed and by +28 meV when stretched, so its dE/d ln V is 1.40 eV and its dE/dP is −46.3 meV per GPa.", "Spin–orbit coupling more than halves the gap in r²SCAN+rVV10, so these values, which leave it out, may be far off."]}, "run_times": {"this_property": ["r²SCAN+rVV10 relaxation in a fixed cell, 7 runs (5 atoms, 338 k-points): from 5 s (1 step) to 12 s (5 steps) on 16 vCPUs (AMD EPYC), summing to 57 s.", "r²SCAN+rVV10 single point with band energies, 3 runs (5 atoms, 100 k-points): from 8 s (bands at 34 k-points) to 9 s (bands at 38 k-points) on 4 vCPUs (AMD EPYC), summing to 26 s.", "Together these used 17 vCPU-minutes."]}}